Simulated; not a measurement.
{"formula": "TiSn4O10", "space_group": "P-1", "property": "Bader charges", "method": {"name": "r²SCAN, with Bader's analysis of the density", "program": "our DFT code", "known_error": "In our tests on over 100 crystals, our DFT code's and VASP's mean charges of an element differed by 0.01 e in the median, and by about 0.3 e at most, in perchlorates, where our DFT code's match a calculation with all the electrons."}, "notes": ["A Bader charge is not an oxidation state: in a salt it's usually smaller, and in an alloy it also counts how the atoms share the space.", "Our own script averages the atoms' charges, and gives any maximum of the density on a bond between two like atoms of a non-metal or metalloid to those atoms.", "The values leave out spin–orbit coupling.", "The remaining notes are on the crystal's structure and ground state.", "The gap in r²SCAN is typically 20 to 30% too narrow, by our tests."], "values": {"mean_charges_e": {"Ti": 2.41, "Sn": 2.62, "O": -1.29}, "mean_basin_volumes_Å3": {"Ti": 7.0, "Sn": 9.8, "O": 13.0}}, "structure": {"cell": {"a": 4.732, "b": 5.679, "c": 13.373, "alpha": 78.88, "beta": 89.95, "gamma": 89.94}, "sites": [["Ti", "2i", 0, 0.3982, 0.8014], ["Sn", "1a", 0, 0, 0], ["Sn", "1e", 0.5, 0.5, 0], ["Sn", "2i", 0, 0.7963, 0.6016], ["Sn", "2i", 0.4977, 0.3003, 0.6025], ["Sn", "2i", 0.4998, 0.1015, 0.1995], ["O", "2i", 0.1895, 0.3236, 0.9343], ["O", "2i", 0.1914, 0.5253, 0.3325], ["O", "2i", 0.1911, 0.7026, 0.7435], ["O", "2i", 0.1907, 0.9063, 0.142], ["O", "2i", 0.1909, 0.1184, 0.5399], ["O", "2i", 0.2937, 0.2161, 0.7413], ["O", "2i", 0.2939, 0.4177, 0.1385], ["O", "2i", 0.3067, 0.6175, 0.5387], ["O", "2i", 0.3121, 0.0229, 0.3395], ["O", "2i", 0.3115, 0.8219, 0.9409]], "relaxed_in": "r²SCAN", "starting_structure": "a calculated one from the Materials Project"}, "ground_state": {"method": "r²SCAN", "program": "our DFT code", "energy_above_hull_meV_per_atom": 21, "magnetic_order": "none"}, "run_times": {"this_property": ["Our DFT code, r²SCAN single point with Bader charges (30 atoms, 112 k-points): 28 s on 16 vCPUs (AMD EPYC)."]}}